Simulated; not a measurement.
{"formula": "Ba2Ag3Ga", "space_group": "Imm2", "property": "relaxed structure and formation energy", "method": {"name": "r²SCAN", "program": "dft", "known_error": "On alloys and other crystals with few anions or none in our tests, it missed measured formation enthalpies by 0.05 eV per atom and volumes by 1.5% on average. Its competing phases and elements may have used any of our builds. Put on one zero, their energies agreed within 0.13 meV per atom in nine of ten, but about one magnetic run in fifty ended in another state."}, "notes": ["A learned potential took the relaxation's first steps, and DFT finished it. No distortion of lower symmetry was looked for, except any that an order of spins or orbitals brings, so the crystal may be unstable against one.", "The hull is built from a list of measured and predicted phases of these elements, in the same method. Most of those were relaxed by a learned potential and then loosely by DFT, which in a few left the potential's cell as it was.", "In our tests the cohesive energies of 22 transition metals missed by 0.4 eV per atom on average, and a compound carries its elements' errors in proportion.", "The states at the Fermi level are averaged over about 0.1 eV.", "A label such as Ag1 counts that element's sites, in the structure's order.", "The formation energy is relative to bcc Ba, fcc Ag and α-Ga.", "Our list of phases has no other structure of this formula, so none was compared.", "r²SCAN can give a metal moments that are too large, or that the real one lacks, and can choose the wrong order."], "caution": "Some of these results are doubtful; see the notes after them.", "values": {"formation_energy_eV_per_atom": -0.312, "energy_above_hull_meV_per_atom": 50, "cohesive_energy_eV_per_atom": 2.9, "band_gap_eV": 0.0, "states_at_fermi_level_per_eV_per_atom": 0.64, "unenhanced_sommerfeld_coefficient_mJ_per_K2_per_mol_of_atoms": 1.5, "density_g_per_cm3": 6.23, "volume_Å3_per_atom": 29.67, "magnetic_order": "ferromagnetic", "kind_of_order_is_decided_in_this_method": false, "net_moment_μB_per_formula_unit": 0.56, "dimensions_of_bonding": 3, "is_polar": true, "nearest_neighbours_Å": {"Ag–Ga": 2.66, "Ag–Ag": 2.82, "Ba–Ag": 3.48}, "neighbours": {"Ba": "9 Ag at 3.48 to 3.64 Å and 3 Ga (1 at 3.49 and 2 at 3.61 Å)", "Ag1": "2 Ga at 2.66 Å, 1 Ag at 2.83 Å and 6 Ba (2 at 3.48 and 4 at 3.61 Å)", "Ag2": "3 Ag (2 at 2.82 and 1 at 2.83 Å) and 6 Ba (4 at 3.55 and 2 at 3.58 Å)", "Ag3": "1 Ga at 2.66 Å, 2 Ag at 2.82 Å and 6 Ba (4 at 3.54 and 2 at 3.64 Å)", "Ga": "3 Ag at 2.66 Å and 6 Ba (2 at 3.49 and 4 at 3.61 Å)"}, "lowest_mixture_of_other_formulas": [{"formula": "BaAg2", "space_group": "P6/mmm", "share_of_atoms": 0.75, "formation_energy_eV_per_atom": -0.291, "structure_is_from": "the Materials Project"}, {"formula": "BaGa2", "space_group": "P6/mmm", "share_of_atoms": 0.25, "formation_energy_eV_per_atom": -0.577, "structure_is_from": "the Materials Project"}], "energy_above_that_mixture_meV_per_atom": 50}, "structure": {"cell": {"a": 4.774, "b": 9.121, "c": 8.177}, "sites": [["Ba", "4d", 0, 0.2524, 0], ["Ag", "2a", 0, 0, 0.3185], ["Ag", "2a", 0, 0, 0.6648], ["Ag", "2b", 0, 0.5, 0.3492], ["Ga", "2b", 0, 0.5, 0.6742]], "relaxed_in": "r²SCAN", "before_relaxation": {"source": "a calculated one, made by putting other elements into a structure from the Materials Project or the Crystallography Open Database and relaxing it with the learned potential PET-OMat", "space_group": "Imm2", "cell": {"a": 4.832, "b": 9.096, "c": 8.326}, "sites": [["Ba", "4d", 0, 0.2537, 0], ["Ag", "2a", 0, 0, 0.3187], ["Ag", "2a", 0, 0, 0.6647], ["Ag", "2b", 0, 0.5, 0.3508], ["Ga", "2b", 0, 0.5, 0.6734]]}}, "notes_on_the_results": {"notes": ["A rougher run with slight opposed spins ended close enough in energy to parallel spins that those may not be the lowest, so the kind of order isn't decided.", "The BaAg₂ in the mixture lies 7 meV per atom below a measured form, which is in space group Imma (COD 2009180)."]}, "run_times": {"relaxation_and_ground_state": ["The learned potential PET-MAD, first guess at the structure, which DFT may not use (6 atoms): 17 s on 4 vCPUs (AMD EPYC).", "r²SCAN single point, 7 runs: from 11 s (6 atoms, 180 k-points, light settings) to 45 s (12 atoms, 90 k-points, spin-polarised, light settings) on 4 vCPUs (AMD EPYC), summing to 2.6 min.", "r²SCAN single point, 3 runs (spin-polarised): from 18 s to 22 s (both of those: 12 atoms, 128 k-points, light settings) on 16 vCPUs (AMD EPYC), summing to 60 s.", "r²SCAN relaxation (6 atoms, 256 k-points, spin-polarised, 4 steps): 20 s on 16 vCPUs (AMD EPYC).", "r²SCAN single point with band energies (6 atoms, 540 k-points, bands at 228 k-points, spin-polarised): 42 s on 16 vCPUs (AMD EPYC).", "Together these used 44 vCPU-minutes."]}}